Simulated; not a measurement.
{"formula": "Ti2TeSe6", "space_group": "C2/m", "property": "band gap under pressure", "method": {"name": "r²SCAN+rVV10, from cells of slightly less and more volume with the shape and atoms relaxed, at 0 K", "program": "dft", "known_error": "In our tests of r²SCAN on nine mostly stiff crystals without moments, the gap's dE/d ln V was on average 1.0 eV from the measured one and its dE/dP 7 meV per GPa, though a soft crystal's error per GPa can be many times that."}, "notes": ["Its molecules, chains or layers are only weakly bound to one another, so the modulus, and any slope per GPa, is rough."], "caution": "Some of these results are doubtful; see the notes after them.", "values": {"gap_slope_with_pressure_meV_per_GPa": -102, "gap_slope_with_log_volume_eV": 2.74, "least_direct_gap_slope_with_log_volume_eV": 1.47, "hydrostatic_bulk_modulus_GPa": 26.8}, "structure": {"cell": {"a": 16.491, "b": 3.671, "c": 7.564, "beta": 104.19}, "sites": [["Ti", "4i", 0.3268, 0, 0.6551], ["Te", "2a", 0, 0, 0], ["Se", "4i", 0.1716, 0, 0.1033], ["Se", "4i", 0.1694, 0, 0.5819], ["Se", "4i", 0.4891, 0, 0.7245]], "relaxed_in": "r²SCAN+rVV10", "starting_structure": "a calculated one from the Alexandria database"}, "ground_state": {"method": "r²SCAN+rVV10", "program": "dft", "energy_above_hull_meV_per_atom": 30, "band_gap_eV": 0.08, "band_gap_with_spin_orbit_eV": 0.0, "magnetic_order": "none"}, "notes_on_the_results": {"notes": ["With 1% less and more volume (steps of 0.01 in ln V), and the shape and atoms relaxed, the pressure changes by +0.28 and −0.25 GPa, which is a bulk modulus of 26.8 GPa. Each 1% of volume changes a by 0.44%, b by 0.16% and c by 0.54%, and the angles too.", "The r²SCAN+rVV10 gap changes by −28 meV when squeezed and by +27 meV when stretched, so dE/d ln V is 2.74 eV and dE/dP is −102.4 meV per GPa.", "The least direct gap changes by −15 meV when squeezed and by +14 meV when stretched, so its dE/d ln V is 1.47 eV and its dE/dP is −55.0 meV per GPa.", "Spin–orbit coupling closes the gap in r²SCAN+rVV10, so these values, which leave it out, may be far off.", "The remaining notes are on the crystal's structure and ground state.", "In r²SCAN+rVV10, a gap as narrow as this crystal's is often half the real one, or less."]}, "run_times": {"this_property": ["r²SCAN+rVV10 relaxation in a fixed cell, 7 runs (9 atoms, 450 k-points): from 12 s (1 step) to 37 s (5 steps) on 16 vCPUs (AMD EPYC), summing to 3.1 min.", "r²SCAN+rVV10 single point with band energies, 3 runs (9 atoms): from 13 s (108 k-points, bands at 178 k-points) to 15 s (240 k-points, bands at 282 k-points) on 16 vCPUs (AMD EPYC), summing to 43 s.", "Together these used 62 vCPU-minutes."]}}